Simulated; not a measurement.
{"formula": "CdGeAsP", "space_group": "Cc", "property": "point defect", "of": {"defect": "O on P's site"}, "method": {"name": "r²SCAN supercell at one k-point, searched from several starting structures in PBEsol, corrected for its size, and set against HSE06's band edges", "program": "VASP 6.6.1, with our DFT code for the band edges and the permittivity, and pydefect 0.10.1 for the correction", "known_error": "Twenty donors' levels were 0.15 eV from measured ones on average, but the seven deeper than 0.1 eV were 0.4 off and the worst 1.4; formation energies were 0.5 eV off for Schottky and Frenkel pairs, nearly all in halides, and a like calculation of neutral oxygen vacancies was 0.8 eV off."}, "notes": ["Charges from +1 to −1 were calculated, in a supercell of 48 atoms whose images lie 10.8 Å apart. There, at one mean-value k-point, away from Γ, VASP relaxed nine defect structures with PBEsol, and then, with r²SCAN, the best at each charge that the defect held. A relaxation stops, often at its first step in the second functional, once it is predicted to gain under 4 meV more in the first or 8 meV in the second, and that gain is counted. One that runs out of steps may have up to 50 meV left. The size correction (after Kumagai and Oba) uses a static permittivity of 14.8 to 14.9 by axis.", "O₂ is taken as no richer than at 1000 K and 1 bar, and all else is at 0 K."], "caution": "Some of these results are doubtful; see the notes after them.", "values": {"host_band_gap_eV": 1.03, "stable_charges": [1, 0, -1], "transition_levels": [{"charges": "+1/0", "above_valence_band_eV": 0.52, "below_conduction_band_eV": 0.51}, {"charges": "0/-1", "above_valence_band_eV": 0.55, "below_conduction_band_eV": 0.48}], "formation_energy_with_fermi_level_at_valence_band_top_eV": {"+1": 1.6, "0": 2.12, "-1": 2.67}, "formation_energy_with_fermi_level_in_mid_gap_eV": 2.12, "growth_for_these_energies": {"favours_the_defect": "most", "chemical_potentials_from_elements_at_0_K_eV": {"O": -3.23, "P": -0.27}, "in_equilibrium_with": ["elemental Ge", "solid CdGeAs₂ from the Materials Project", "solid Cd₃As₂ from the Materials Project", "solid Cd₂P₂O₇ from the Materials Project"]}, "unpaired_electrons": {"+1": 0, "0": 1, "-1": 0}, "capture_of_a_carrier": {"charge_before": 0, "captures": "hole", "zero_phonon_line_eV": 0.52, "relaxation_energy_eV": 0.4, "mean_phonon_energy_meV": 16, "huang_rhys_factor": 24.6, "classical_barrier_to_nonradiative_capture_eV": 0.01, "emission_peak_if_radiative_eV": null, "emission_width_at_300_K_eV": null}}, "structure": {"cell": {"a": 8.302, "b": 8.304, "c": 6.871, "beta": 126.49}, "sites": [["Cd", "4a", 0, 0.1343, 0], ["Ge", "4a", 0.0128, 0.3795, 0.5005], ["As", "4a", 0.1481, 0.1378, 0.7493], ["P", "4a", 0.1182, 0.3931, 0.2513]], "relaxed_in": "r²SCAN", "starting_structure": "a calculated one from the Open Quantum Materials Database"}, "ground_state": {"method": "r²SCAN", "program": "our DFT code", "energy_above_hull_meV_per_atom": 3, "magnetic_order": "none"}, "notes_on_the_results": {"notes": ["Aligned by the mean electrostatic potential, HSE06's valence-band top lies 0.21 eV below r²SCAN's, and its conduction-band bottom 0.16 eV above r²SCAN's, whose gap is 0.66 eV with the supercell's settings. Unless it is said below, a deep level stays put while those edges move, so its depth changes by that edge's shift.", "At a charge of +1, it has 2 Ge at 1.96 Å and 1 Cd at 2.75 Å, where P had 2 Ge at 2.35 Å and 2 Cd at 2.56 Å (of which 1 Cd is now 2.82 Å away), and lies 0.3 Å off the site. At a charge of 0, with one unpaired electron and 37% of the atoms' spin on one Ge, it has 1 Ge at 1.84 Å and 2 Cd at 2.33 Å, where P had 2 Ge at 2.35 Å and 2 Cd at 2.56 Å (of which 1 Ge is now 2.75 Å away), and lies 0.5 Å off the site. At a charge of −1, it has 1 Ge at 1.81 Å and 2 Cd at 2.30 Å, where P had 2 Ge at 2.35 Å and 2 Cd at 2.56 Å (of which 1 Ge is now 2.78 Å away), and lies 0.7 Å off the site.", "These energies put the crystal 3 meV per atom above its competing phases of other formulas, which is within the functional's error, so it is taken as level with them, which narrows the chemical potentials' range or fixes them.", "At a charge of 0 the defect can capture a hole from the valence-band top, which frees 0.52 eV. The atoms then move, by 7.2 amu^½ Å in mass-weighted distance, and give 0.40 eV to phonons, so the emission peaks at 0.12 eV. By the forces that set off that motion, the phonons' mean energy is 16 meV, and so the Huang–Rhys factor is 25. That makes the band 0.19 eV wide at half its height in the cold, and 0.34 eV at 300 K. The two states' parabolas cross 0.01 eV up, which is the classical barrier to capture without light. Any error in HSE06's gap passes into these energies. Stiff modes rule the phonons' mean energy, so the Huang–Rhys factor is a lower bound. By these energies so much of what the capture frees goes to phonons that it would hardly give light, so its peak and width are only for information. In our tests in GaN, this method's emission peaks were 0.15 to 0.9 eV too low.", "The charge 0 is stable by only 0.02 eV, which is within this method's error, so it may not be stable at all. Only the nearest neighbours are listed, so longer bonds may be left out.", "The remaining notes are on the crystal's structure and ground state.", "At its size, the gap in r²SCAN is typically 20 to 40% too narrow, by our tests, and can be under half the real one."]}, "run_times": {"this_property": ["Our DFT code, r²SCAN single point (8 atoms, 60 k-points): 8 s on 4 vCPUs (AMD EPYC).", "Our DFT code, HSE06 single point with band energies (8 atoms, 75 k-points, bands at 3 k-points): 78 s on 16 vCPUs (AMD EPYC).", "Our DFT code, r²SCAN single point with band energies (8 atoms, 5×5×5 k-mesh, bands at 4 k-points): 14 s on 4 vCPUs (AMD EPYC).", "Our DFT code, r²SCAN DFPT Γ-point phonons, permittivity and Born charges with their ground state (8 atoms, 200 k-points, further k-points of its own for the field's response): 4.7 min on 16 vCPUs (AMD EPYC).", "pydefect, finite-size charge corrections, 10 runs: 2 to 3 s each on 4 vCPUs (AMD EPYC), summing to 23 s.", "Its runs, timed or not, include those on the perfect crystal, and any on an element, but not those behind its hull of competing phases."]}}